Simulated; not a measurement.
{"material": "PdCu on Ge(110)", "family": "metallic compounds on silicon and germanium", "design": {"semiconductor": "Ge", "face": "(110)", "contact": "PdCu"}, "name": "PdCu on Ge(110)", "semiconductor": "Ge", "semiconductor_face": "(110)", "contact": "PdCu", "contact_structure": "relaxed from COD 9008813", "contact_space_group": "Pm-3m", "spin": "none, so any magnetic order is left out", "terminating_element": null, "segregated_element": null, "method": "Periodic cells of alternating semiconductor and contact, each with two interfaces and its own orientation of the contact, which takes the strain. The learned potential PET-MAD chose each cell's endings and arrangement. Our DFT code then relaxed all but the semiconductor's middle in r²SCAN (PAW, 480 eV). A barrier joins r²SCAN's Fermi level to the bulk's HSE06 band edges through the electrostatic potential in that middle, with spin–orbit coupling in the valence edge. It and the interface energy are means of the cell's two interfaces. The interface energy is against the bulk semiconductor and the strained contact, whose strain energy is the learned potential's, at the chemical potentials given, which are in the middle of any range that is left free, and against the pure element for any added atoms. That with no reservoir has each cell at the potentials that favour it least, of those that the two crystals allow. A relaxation has settled once its forces are under 0.12 eV/Å and the next step promises under 0.03 eV, or once they are under 0.35 eV/Å and two steps have gained under 0.03 eV.", "check_against_measurements": {"summary": "This method failed its comparison with measurements on such contacts. Against published barriers of 12 compound contacts on Si and Ge, half of them sputtered nitrides and most with one reading, it was 0.30 eV off (root mean square). The difference between two contacts was 0.36 eV off, which is worse than the 0.26 eV of predicting none, and had the right sign in only 7 of 18 pairs that differ by 0.2 eV or more. Three of the nitrides, including the worst miss, had an amorphous layer at the interface, which the calculation lacks, but it fails without them too. SiGe and interface energies are unchecked. So these values are this method's, and aren't known to be a real contact's.", "properties": {}}, "known_limit": "In the comparison with measurements, six of the seven contacts on Ge whose electron barriers were calculated under 0.35 eV measure 0.49 to 0.60 eV. So a low calculated electron barrier on Ge, or a high one for holes, is probably not a real contact's.", "notes": ["every interface is clean and at 0 K; the search lets the outer 3 to 4 Å of each crystal mix, which for a reactive metal can take up most or all of the contact, as that may be only 11 Å thick", "the search is short and can miss the lowest arrangement, and the barriers have no image lowering or band bending", "the k-mesh is shifted to leave out the zone's centre, so states at a band's very edge aren't sampled; a negative barrier means that the Fermi level lies in the band, and its size is rough", "VASP supplied the band edges' small steps from the k-mesh to the true extrema, and the spin–orbit shift"], "caution": "Some of these results are doubtful; see the notes after them.", "electron_barrier_eV": 0.65, "hole_barrier_eV": 0.0, "hse06_band_gap_eV": 0.65, "interface_energy_J_per_m2": -0.47, "interface_energy_with_no_reservoir_J_per_m2": -0.32, "values_are": "means over the cells", "cells_without_a_result": 0, "barrier_standard_error_eV": 0.1, "barrier_standard_error_is": "from the 0.14 eV by which such a contact's cells usually scatter", "chemical_potentials_against_the_elements_eV": {"Ge": 0.0, "Pd": -0.13, "Cu": -0.13}, "cells": [{"contact_face": "(100)", "contact_strains_percent": [1.0, -4.8], "area_angstrom2": 68.3, "formula": "Cu32Ge79Pd42", "electron_barrier_eV": 0.58, "hole_barrier_eV": 0.08, "interface_energy_J_per_m2": -0.21, "depth_of_the_deepest_atom_whose_bonding_differs_from_the_bulks_angstrom": 4.1, "k_mesh": [6, 2, 1], "largest_force_eV_per_angstrom": 0.087, "relaxation_settled": true, "thickest_mixed_layer_angstrom": 5.2, "contact_atoms": 74, "contact_atoms_over_3.6_angstrom_from_the_semiconductors": 24, "structure_from_the_learned_potential": {"lattice_angstrom": [[0.0, 5.676, 0.0], [-12.04, 0.0, 0.0], [1.281, -1.993, 39.702]], "species": ["Pd", "Pd", "Pd", "Pd", "Pd", "Pd", "Pd", "Pd", "Ge", "Cu", "Cu", "Cu", "Cu", "Cu", "Cu", "Cu", "Pd", "Cu", "Ge", "Pd", "Ge", "Pd", "Pd", "Pd", "Ge", "Ge", "Pd", "Ge", "Pd", "Ge", "Pd", "Pd", "Ge", "Ge", "Ge", "Ge", "Ge", "Ge", "Ge", "Ge", "Ge", "Ge", "Ge", "Ge", "Ge", "Ge", "Ge", "Ge", "Ge", "Ge", "Ge", "Ge", "Ge", "Ge", "Ge", "Ge", "Ge", "Ge", "Ge", "Ge", "Ge", "Ge", "Ge", "Ge", "Ge", "Ge", "Ge", "Ge", "Ge", "Ge", "Ge", "Ge", "Ge", "Ge", "Ge", "Ge", "Ge", "Ge", "Ge", "Ge", "Ge", "Ge", "Ge", "Ge", "Ge", "Ge", "Ge", "Ge", "Ge", "Ge", "Ge", "Ge", "Ge", "Ge", "Pd", "Ge", "Ge", "Ge", "Pd", "Pd", "Ge", "Pd", "Pd", "Pd", "Pd", "Ge", "Cu", "Ge", "Ge", "Pd", "Cu", "Ge", "Pd", "Cu", "Cu", "Cu", "Cu", "Cu", "Cu", "Ge", "Ge", "Pd", "Pd", "Pd", "Pd", "Pd", "Pd", "Pd", "Pd", "Cu", "Cu", "Cu", "Cu", "Cu", "Cu", "Cu", "Cu", "Pd", "Pd", "Pd", "Pd", "Pd", "Pd", "Pd", "Pd", "Cu", "Cu", "Cu", "Cu", "Cu", "Cu", "Cu", "Cu"], "cartesian_positions_angstrom": [[-6.134, 3.708, -15.447], [-0.13, 3.741, -15.409], [-0.062, 0.904, -15.491], [-9.273, 3.73, -15.121], [-9.316, 0.884, -15.107], [-6.066, 0.837, -15.42], [-3.288, 0.863, -15.161], [-3.22, 3.731, -15.018], [-1.469, 5.272, -13.951], [-1.474, 2.214, -13.832], [-7.531, 2.245, -13.844], [-7.517, 5.184, -13.792], [-10.889, 5.154, -13.566], [-4.979, 2.277, -13.626], [-10.907, 2.38, -13.578], [-4.986, 4.967, -13.519], [-3.23, 0.754, -12.398], [-0.306, 1.008, -12.035], [-3.165, 3.309, -12.403], [-0.667, 3.824, -11.915], [-6.458, 3.529, -11.992], [-9.122, 0.98, -12.202], [-8.974, 3.755, -12.226], [-6.234, 0.876, -11.788], [-10.626, 5.121, -11.001], [-10.682, 2.44, -10.766], [-2.067, 1.897, -10.221], [-4.42, 0.969, -10.065], [-3.052, 4.558, -10.267], [-8.071, 5.808, -10.103], [-7.767, 2.536, -9.886], [-5.868, 4.56, -9.749], [-5.753, 2.377, -8.343], [-10.042, 2.742, -8.22], [-0.811, -0.172, -9.832], [-1.983, 2.805, -8.016], [-12.029, 4.207, -7.906], [-8.099, 4.346, -8.118], [-4.016, 4.196, -7.967], [-2.007, 1.419, -6.02], [-10.033, 1.419, -6.02], [-6.02, 1.419, -6.02], [0.0, 0.0, -6.02], [-8.027, 0.0, -6.02], [-4.013, 0.0, -6.02], [0.0, 4.257, -4.013], [-8.027, 4.257, -4.013], [-4.013, 4.257, -4.013], [-10.033, 2.838, -4.013], [-6.02, 2.838, -4.013], [-2.007, 2.838, -4.013], [-10.033, 1.419, -2.007], [-6.02, 1.419, -2.007], [-2.007, 1.419, -2.007], [-8.027, 0.0, -2.007], [-4.013, 0.0, -2.007], [0.0, 0.0, -2.007], [-8.027, 4.257, 0.0], [-4.013, 4.257, 0.0], [0.0, 4.257, 0.0], [-6.02, 2.838, 0.0], [-2.007, 2.838, 0.0], [-10.033, 2.838, 0.0], [-6.02, 1.419, 2.007], [-2.007, 1.419, 2.007], [-10.033, 1.419, 2.007], [-4.013, 0.0, 2.007], [0.0, 0.0, 2.007], [-8.027, 0.0, 2.007], [-4.013, 4.257, 4.013], [0.0, 4.257, 4.013], [-8.027, 4.257, 4.013], [-2.007, 2.838, 4.013], [-10.033, 2.838, 4.013], [-6.02, 2.838, 4.013], [-2.007, 1.419, 6.02], [-10.033, 1.419, 6.02], [-6.02, 1.419, 6.02], [0.0, 0.0, 6.02], [-8.027, 0.0, 6.02], [-4.013, 0.0, 6.02], [-2.009, 2.846, 7.935], [-4.079, 4.162, 7.956], [0.005, 4.289, 8.051], [-10.027, 2.877, 8.033], [-8.02, 4.33, 8.099], [-6.09, 2.77, 8.163], [-1.906, 1.434, 9.924], [-3.448, 5.123, 10.083], [-11.929, 5.663, 10.133], [-10.042, 1.551, 10.107], [-8.063, 0.1, 10.156], [-6.187, 1.69, 10.466], [-1.915, 3.474, 11.38], [-4.052, 1.267, 11.631], [-4.58, 4.501, 12.261], [-8.367, 4.389, 12.196], [-10.345, 2.819, 12.26], [-0.007, 4.658, 12.406], [-6.4, 2.96, 12.594], [-1.517, 0.959, 12.952], [-6.218, 0.285, 13.47], [-9.844, 0.632, 13.52], [-3.12, 2.993, 13.55], [-3.426, -0.017, 14.277], [-1.207, 4.266, 14.7], [-10.789, 4.232, 14.926], [-7.912, 1.739, 14.499], [-4.934, 1.804, 15.11], [-8.096, 4.271, 14.716], [-5.336, 4.16, 15.075], [-11.093, 1.646, 15.373], [-1.551, 1.648, 15.329], [-9.283, 0.299, 16.375], [-3.2, 3.397, 16.324], [-6.701, 0.318, 16.323], [-6.77, 2.959, 16.526], [-0.281, 5.727, 16.767], [-0.319, 3.294, 16.794], [-9.291, 3.309, 16.754], [-3.174, 0.211, 16.801], [-5.004, 4.55, 17.819], [-10.765, 1.701, 18.074], [-7.865, 4.608, 18.29], [-4.877, 1.736, 17.754], [-1.892, 1.75, 18.22], [-7.964, 1.682, 18.304], [-1.92, 4.523, 18.381], [-10.715, 4.576, 18.291], [-3.612, 0.322, 19.693], [-0.252, 0.344, 19.713], [-9.451, 0.348, 19.94], [-6.168, 0.342, 19.631], [-3.636, 3.12, 19.678], [-0.218, 3.103, 19.719], [-9.44, 3.096, 19.939], [-6.203, 3.111, 19.624], [-1.909, 4.564, 21.149], [-10.976, 4.572, 21.418], [-7.737, 4.567, 21.174], [-4.915, 4.559, 21.416], [-1.915, 1.729, 21.092], [-10.982, 1.718, 21.461], [-7.71, 1.718, 21.215], [-4.938, 1.725, 21.428], [-3.236, 0.341, 22.805], [-0.598, 0.327, 22.891], [-9.214, 0.329, 22.756], [-6.525, 0.262, 22.99], [-3.235, 3.097, 22.791], [-0.583, 3.136, 22.849], [-9.222, 3.136, 22.746], [-6.54, 3.174, 22.981]]}, "structure_relaxed_in_r2scan": {"lattice_angstrom": [[0.0, 5.676, 0.0], [-12.04, 0.0, 0.0], [1.303, -2.005, 39.641]], "species": ["Pd", "Pd", "Pd", "Pd", "Pd", "Pd", "Pd", "Pd", "Ge", "Cu", "Cu", "Cu", "Cu", "Cu", "Cu", "Cu", "Pd", "Cu", "Ge", "Pd", "Ge", "Pd", "Pd", "Pd", "Ge", "Ge", "Pd", "Ge", "Pd", "Ge", "Pd", "Pd", "Ge", "Ge", "Ge", "Ge", "Ge", "Ge", "Ge", "Ge", "Ge", "Ge", "Ge", "Ge", "Ge", "Ge", "Ge", "Ge", "Ge", "Ge", "Ge", "Ge", "Ge", "Ge", "Ge", "Ge", "Ge", "Ge", "Ge", "Ge", "Ge", "Ge", "Ge", "Ge", "Ge", "Ge", "Ge", "Ge", "Ge", "Ge", "Ge", "Ge", "Ge", "Ge", "Ge", "Ge", "Ge", "Ge", "Ge", "Ge", "Ge", "Ge", "Ge", "Ge", "Ge", "Ge", "Ge", "Ge", "Ge", "Ge", "Ge", "Ge", "Ge", "Ge", "Pd", "Ge", "Ge", "Ge", "Pd", "Pd", "Ge", "Pd", "Pd", "Pd", "Pd", "Ge", "Cu", "Ge", "Ge", "Pd", "Cu", "Ge", "Pd", "Cu", "Cu", "Cu", "Cu", "Cu", "Cu", "Ge", "Ge", "Pd", "Pd", "Pd", "Pd", "Pd", "Pd", "Pd", "Pd", "Cu", "Cu", "Cu", "Cu", "Cu", "Cu", "Cu", "Cu", "Pd", "Pd", "Pd", "Pd", "Pd", "Pd", "Pd", "Pd", "Cu", "Cu", "Cu", "Cu", "Cu", "Cu", "Cu", "Cu"], "cartesian_positions_angstrom": [[-6.188, 3.713, -15.403], [-0.143, 3.745, -15.372], [-0.057, 0.932, -15.444], [-9.267, 3.732, -15.1], [-9.309, 0.894, -15.092], [-6.114, 0.855, -15.377], [-3.286, 0.882, -15.142], [-3.198, 3.729, -14.992], [-1.474, 5.291, -13.981], [-1.488, 2.21, -13.785], [-7.553, 2.251, -13.804], [-7.548, 5.197, -13.778], [-10.867, 5.141, -13.554], [-4.983, 2.302, -13.622], [-10.912, 2.39, -13.554], [-4.98, 4.988, -13.57], [-3.268, 0.757, -12.378], [-0.272, 0.957, -12.045], [-3.193, 3.317, -12.362], [-0.701, 3.897, -11.961], [-6.452, 3.61, -12.014], [-9.137, 0.978, -12.179], [-8.971, 3.763, -12.21], [-6.228, 0.879, -11.784], [-10.57, 5.122, -10.857], [-10.753, 2.471, -10.826], [-2.044, 1.907, -10.25], [-4.411, 1.002, -10.005], [-3.01, 4.611, -10.252], [-8.079, 5.902, -10.053], [-7.686, 2.596, -9.886], [-5.849, 4.62, -9.709], [-5.725, 2.401, -8.311], [-10.086, 2.722, -8.249], [-0.749, -0.116, -9.801], [-1.994, 2.781, -8.016], [-12.062, 4.181, -7.888], [-8.214, 4.374, -8.146], [-4.004, 4.203, -7.968], [-2.007, 1.419, -6.02], [-10.033, 1.419, -6.02], [-6.02, 1.419, -6.02], [0.0, 0.0, -6.02], [-8.027, 0.0, -6.02], [-4.013, 0.0, -6.02], [0.0, 4.257, -4.013], [-8.027, 4.257, -4.013], [-4.013, 4.257, -4.013], [-10.033, 2.838, -4.013], [-6.02, 2.838, -4.013], [-2.007, 2.838, -4.013], [-10.033, 1.419, -2.007], [-6.02, 1.419, -2.007], [-2.007, 1.419, -2.007], [-8.027, 0.0, -2.007], [-4.013, 0.0, -2.007], [0.0, 0.0, -2.007], [-8.027, 4.257, 0.0], [-4.013, 4.257, 0.0], [0.0, 4.257, 0.0], [-6.02, 2.838, 0.0], [-2.007, 2.838, 0.0], [-10.033, 2.838, 0.0], [-6.02, 1.419, 2.007], [-2.007, 1.419, 2.007], [-10.033, 1.419, 2.007], [-4.013, 0.0, 2.007], [0.0, 0.0, 2.007], [-8.027, 0.0, 2.007], [-4.013, 4.257, 4.013], [0.0, 4.257, 4.013], [-8.027, 4.257, 4.013], [-2.007, 2.838, 4.013], [-10.033, 2.838, 4.013], [-6.02, 2.838, 4.013], [-2.007, 1.419, 6.02], [-10.033, 1.419, 6.02], [-6.02, 1.419, 6.02], [0.0, 0.0, 6.02], [-8.027, 0.0, 6.02], [-4.013, 0.0, 6.02], [-2.0, 2.835, 7.954], [-4.066, 4.17, 7.957], [-0.003, 4.283, 8.046], [-10.029, 2.879, 8.011], [-8.02, 4.32, 8.082], [-6.083, 2.776, 8.138], [-1.883, 1.434, 9.97], [-3.459, 5.16, 10.09], [-11.918, 5.619, 10.136], [-10.021, 1.515, 10.04], [-8.033, 0.098, 10.119], [-6.176, 1.73, 10.431], [-1.924, 3.499, 11.455], [-4.07, 1.294, 11.611], [-4.586, 4.466, 12.251], [-8.401, 4.45, 12.184], [-10.301, 2.778, 12.157], [0.064, 4.634, 12.422], [-6.444, 2.972, 12.593], [-1.427, 1.004, 12.964], [-6.256, 0.262, 13.416], [-9.833, 0.616, 13.506], [-3.182, 2.976, 13.602], [-3.428, 0.019, 14.235], [-1.192, 4.289, 14.675], [-10.786, 4.28, 14.96], [-7.932, 1.734, 14.507], [-4.992, 1.781, 15.108], [-8.104, 4.259, 14.759], [-5.314, 4.178, 15.049], [-11.12, 1.671, 15.339], [-1.585, 1.637, 15.372], [-9.309, 0.293, 16.4], [-3.197, 3.397, 16.348], [-6.694, 0.322, 16.349], [-6.709, 2.998, 16.551], [-0.273, 5.738, 16.78], [-0.345, 3.29, 16.792], [-9.313, 3.27, 16.792], [-3.173, 0.222, 16.807], [-4.988, 4.568, 17.849], [-10.814, 1.697, 18.114], [-7.862, 4.604, 18.267], [-4.857, 1.744, 17.784], [-1.896, 1.742, 18.243], [-7.965, 1.679, 18.264], [-1.926, 4.526, 18.361], [-10.739, 4.564, 18.298], [-3.598, 0.327, 19.709], [-0.29, 0.323, 19.745], [-9.431, 0.342, 19.902], [-6.184, 0.345, 19.644], [-3.618, 3.116, 19.679], [-0.251, 3.117, 19.746], [-9.422, 3.094, 19.9], [-6.22, 3.107, 19.632], [-1.926, 4.559, 21.159], [-10.946, 4.566, 21.382], [-7.757, 4.559, 21.159], [-4.899, 4.551, 21.386], [-1.921, 1.729, 21.129], [-10.968, 1.717, 21.42], [-7.728, 1.721, 21.194], [-4.922, 1.732, 21.411], [-3.259, 0.335, 22.802], [-0.56, 0.313, 22.849], [-9.212, 0.334, 22.733], [-6.511, 0.26, 22.926], [-3.25, 3.097, 22.804], [-0.546, 3.146, 22.81], [-9.228, 3.128, 22.74], [-6.532, 3.172, 22.93]]}}, {"contact_face": "(110)", "contact_strains_percent": [-4.8, -4.8], "area_angstrom2": 45.6, "formula": "Cu24Ge52Pd30", "electron_barrier_eV": 0.73, "hole_barrier_eV": -0.08, "interface_energy_J_per_m2": -0.73, "depth_of_the_deepest_atom_whose_bonding_differs_from_the_bulks_angstrom": 4.1, "k_mesh": [4, 4, 1], "largest_force_eV_per_angstrom": 0.082, "relaxation_settled": true, "thickest_mixed_layer_angstrom": 6.6, "contact_atoms": 54, "contact_atoms_over_3.6_angstrom_from_the_semiconductors": 14, "structure_from_the_learned_potential": {"lattice_angstrom": [[4.013, 5.676, 0.0], [-4.013, 5.676, 0.0], [-1.786, -0.136, 40.54]], "species": ["Cu", "Ge", "Ge", "Pd", "Cu", "Cu", "Pd", "Cu", "Cu", "Pd", "Ge", "Pd", "Ge", "Pd", "Ge", "Pd", "Pd", "Pd", "Ge", "Ge", "Ge", "Ge", "Ge", "Ge", "Ge", "Ge", "Ge", "Ge", "Ge", "Ge", "Ge", "Ge", "Ge", "Ge", "Ge", "Ge", "Ge", "Ge", "Ge", "Ge", "Ge", "Ge", "Ge", "Ge", "Ge", "Ge", "Ge", "Ge", "Ge", "Ge", "Ge", "Ge", "Ge", "Ge", "Ge", "Ge", "Ge", "Ge", "Ge", "Pd", "Pd", "Pd", "Ge", "Cu", "Ge", "Pd", "Pd", "Ge", "Pd", "Pd", "Ge", "Cu", "Cu", "Ge", "Pd", "Pd", "Pd", "Cu", "Cu", "Cu", "Ge", "Cu", "Pd", "Pd", "Pd", "Pd", "Cu", "Cu", "Cu", "Cu", "Pd", "Pd", "Pd", "Pd", "Cu", "Cu", "Cu", "Cu", "Pd", "Pd", "Pd", "Pd", "Cu", "Cu", "Cu", "Cu"], "cartesian_positions_angstrom": [[0.544, 9.132, -15.664], [-1.312, 7.452, -15.233], [-1.377, 2.19, -15.199], [-3.437, 6.045, -15.314], [-0.445, 5.135, -15.425], [1.994, 5.402, -14.788], [0.722, 3.102, -14.316], [0.771, 7.268, -13.597], [-0.732, 9.269, -13.663], [-2.047, 3.988, -13.506], [3.786, 5.888, -12.974], [-1.831, 6.781, -12.837], [0.155, 5.035, -12.804], [-0.391, 2.367, -11.786], [0.548, 8.966, -11.503], [2.024, 3.654, -11.489], [-1.492, 4.9, -10.783], [3.75, 5.538, -10.352], [-2.422, 7.182, -10.26], [2.002, 7.458, -10.058], [0.86, 5.296, -10.079], [-0.05, 10.069, -8.159], [-1.96, 8.433, -8.076], [-2.06, 2.962, -7.944], [0.06, 4.221, -7.983], [-2.007, 7.095, -6.02], [2.007, 7.095, -6.02], [-4.013, 5.676, -6.02], [0.0, 5.676, -6.02], [0.0, 9.932, -4.013], [0.0, 4.257, -4.013], [-2.007, 8.514, -4.013], [-2.007, 2.838, -4.013], [-2.007, 7.095, -2.007], [2.007, 7.095, -2.007], [-4.013, 5.676, -2.007], [0.0, 5.676, -2.007], [0.0, 9.932, 0.0], [0.0, 4.257, 0.0], [-2.007, 8.514, 0.0], [-2.007, 2.838, 0.0], [-2.007, 7.095, 2.007], [2.007, 7.095, 2.007], [-4.013, 5.676, 2.007], [0.0, 5.676, 2.007], [0.0, 9.932, 4.013], [0.0, 4.257, 4.013], [-2.007, 8.514, 4.013], [-2.007, 2.838, 4.013], [-2.007, 7.095, 6.02], [2.007, 7.095, 6.02], [-4.013, 5.676, 6.02], [0.0, 5.676, 6.02], [-1.952, 2.949, 7.894], [1.984, 2.896, 8.009], [0.006, 9.975, 8.11], [0.025, 4.43, 8.168], [2.277, 6.945, 9.732], [-2.22, 7.215, 10.09], [0.02, 6.057, 10.101], [-1.67, 3.807, 10.341], [0.067, 11.086, 10.293], [0.609, 8.04, 11.59], [-0.156, 1.99, 11.719], [0.186, 4.415, 11.904], [2.394, 3.36, 12.061], [-1.854, 6.241, 12.4], [3.753, 5.362, 12.754], [-1.894, 3.564, 13.143], [0.118, 7.631, 14.155], [1.622, 2.261, 14.311], [1.934, 4.881, 14.343], [-0.817, 1.587, 14.277], [-0.448, 5.145, 14.399], [-3.502, 5.055, 15.008], [-1.574, 3.48, 16.035], [-1.43, 6.392, 16.252], [0.555, 2.203, 16.535], [-1.181, 9.207, 16.288], [0.693, 4.768, 16.595], [0.691, 7.6, 16.671], [2.74, 6.184, 16.421], [0.599, 6.294, 18.79], [0.604, 9.151, 18.634], [-3.408, 6.257, 18.618], [0.589, 3.457, 18.841], [2.582, 4.842, 18.38], [-1.37, 2.054, 18.327], [-1.383, 4.841, 18.295], [-1.437, 7.756, 18.388], [-1.43, 6.286, 20.577], [-1.375, 9.137, 20.575], [2.634, 6.294, 20.599], [-1.438, 3.447, 20.583], [0.603, 4.843, 21.174], [0.598, 7.681, 21.092], [-3.413, 4.858, 20.985], [0.601, 2.108, 21.101], [-3.391, 6.257, 23.144], [0.511, 3.505, 23.702], [0.582, 6.316, 23.36], [0.666, 9.158, 23.266], [-1.347, 4.866, 22.732], [-1.436, 7.774, 22.732], [2.552, 4.806, 22.778], [-1.369, 2.033, 22.793]]}, "structure_relaxed_in_r2scan": {"lattice_angstrom": [[4.013, 5.676, 0.0], [-4.013, 5.676, 0.0], [-1.802, -0.119, 40.521]], "species": ["Cu", "Ge", "Ge", "Pd", "Cu", "Cu", "Pd", "Cu", "Cu", "Pd", "Ge", "Pd", "Ge", "Pd", "Ge", "Pd", "Pd", "Pd", "Ge", "Ge", "Ge", "Ge", "Ge", "Ge", "Ge", "Ge", "Ge", "Ge", "Ge", "Ge", "Ge", "Ge", "Ge", "Ge", "Ge", "Ge", "Ge", "Ge", "Ge", "Ge", "Ge", "Ge", "Ge", "Ge", "Ge", "Ge", "Ge", "Ge", "Ge", "Ge", "Ge", "Ge", "Ge", "Ge", "Ge", "Ge", "Ge", "Ge", "Ge", "Pd", "Pd", "Pd", "Ge", "Cu", "Ge", "Pd", "Pd", "Ge", "Pd", "Pd", "Ge", "Cu", "Cu", "Ge", "Pd", "Pd", "Pd", "Cu", "Cu", "Cu", "Ge", "Cu", "Pd", "Pd", "Pd", "Pd", "Cu", "Cu", "Cu", "Cu", "Pd", "Pd", "Pd", "Pd", "Cu", "Cu", "Cu", "Cu", "Pd", "Pd", "Pd", "Pd", "Cu", "Cu", "Cu", "Cu"], "cartesian_positions_angstrom": [[0.563, 9.12, -15.64], [-1.321, 7.458, -15.246], [-1.368, 2.151, -15.184], [-3.427, 6.043, -15.322], [-0.465, 5.152, -15.367], [2.006, 5.394, -14.78], [0.723, 3.096, -14.31], [0.75, 7.256, -13.676], [-0.73, 9.266, -13.662], [-2.047, 3.959, -13.505], [3.869, 5.863, -12.96], [-1.785, 6.809, -12.836], [0.164, 5.024, -12.796], [-0.401, 2.336, -11.762], [0.517, 8.988, -11.501], [2.022, 3.653, -11.489], [-1.534, 4.934, -10.824], [3.71, 5.546, -10.303], [-2.452, 7.182, -10.24], [1.939, 7.447, -10.065], [0.802, 5.272, -10.103], [-0.041, 10.059, -8.141], [-1.96, 8.438, -8.076], [-2.05, 2.954, -7.955], [0.062, 4.22, -7.972], [-2.007, 7.095, -6.02], [2.007, 7.095, -6.02], [-4.013, 5.676, -6.02], [0.0, 5.676, -6.02], [0.0, 9.932, -4.013], [0.0, 4.257, -4.013], [-2.007, 8.514, -4.013], [-2.007, 2.838, -4.013], [-2.007, 7.095, -2.007], [2.007, 7.095, -2.007], [-4.013, 5.676, -2.007], [0.0, 5.676, -2.007], [0.0, 9.932, 0.0], [0.0, 4.257, 0.0], [-2.007, 8.514, 0.0], [-2.007, 2.838, 0.0], [-2.007, 7.095, 2.007], [2.007, 7.095, 2.007], [-4.013, 5.676, 2.007], [0.0, 5.676, 2.007], [0.0, 9.932, 4.013], [0.0, 4.257, 4.013], [-2.007, 8.514, 4.013], [-2.007, 2.838, 4.013], [-2.007, 7.095, 6.02], [2.007, 7.095, 6.02], [-4.013, 5.676, 6.02], [0.0, 5.676, 6.02], [-1.979, 2.956, 7.903], [1.972, 2.891, 8.031], [-0.008, 9.992, 8.102], [0.008, 4.413, 8.156], [2.275, 6.974, 9.781], [-2.248, 7.191, 10.09], [0.009, 6.075, 10.059], [-1.693, 3.866, 10.35], [0.033, 11.078, 10.301], [0.617, 8.047, 11.593], [-0.141, 1.972, 11.731], [0.188, 4.424, 11.849], [2.392, 3.356, 12.064], [-1.86, 6.217, 12.429], [3.762, 5.314, 12.77], [-1.847, 3.501, 13.139], [0.073, 7.658, 14.172], [1.583, 2.324, 14.298], [1.953, 4.904, 14.379], [-0.8, 1.519, 14.292], [-0.441, 5.15, 14.375], [-3.487, 4.993, 15.016], [-1.528, 3.453, 16.019], [-1.423, 6.384, 16.253], [0.587, 2.205, 16.546], [-1.185, 9.196, 16.327], [0.704, 4.783, 16.598], [0.723, 7.581, 16.628], [2.78, 6.168, 16.46], [0.607, 6.312, 18.789], [0.61, 9.157, 18.584], [-3.406, 6.253, 18.595], [0.589, 3.46, 18.84], [2.583, 4.842, 18.424], [-1.366, 2.064, 18.334], [-1.378, 4.848, 18.298], [-1.436, 7.753, 18.397], [-1.428, 6.286, 20.597], [-1.364, 9.123, 20.588], [2.644, 6.302, 20.626], [-1.444, 3.44, 20.599], [0.61, 4.836, 21.15], [0.601, 7.67, 21.098], [-3.41, 4.857, 20.94], [0.605, 2.124, 21.11], [-3.372, 6.238, 23.11], [0.537, 3.507, 23.683], [0.598, 6.312, 23.331], [0.674, 9.154, 23.252], [-1.333, 4.847, 22.748], [-1.424, 7.772, 22.749], [2.572, 4.794, 22.778], [-1.359, 2.035, 22.813]]}}], "notes_on_the_results": {"notes": ["at hole barriers under 0.02 eV the Fermi level is inside r²SCAN's own valence band, whose holes may hold the barrier up", "in all of its cells the two crystals have mixed, so the interface isn't abrupt: the barrier there is that of the mixed layer found, and not of the contact's own crystal and face, and the interface energy includes the heat of that reaction, as far as this thin cell and short search let it go", "the search could add or remove atoms at the chemical potentials given, as if from a reservoir, and the interface energy includes what that gained; had the two crystals been their only source, with pure elements left over, the same cells would give −0.32 J/m², or less if those elements reacted in turn"]}, "run_times": ["structure search with the learned potential PET-MAD, 3 runs (106 to 166 atoms): 373 to 874 s each on 16 vCPUs (AMD EPYC, Intel Xeon).", "r²SCAN relaxation in our DFT code, 2 runs (106 to 153 atoms): 115 to 230 s each on 16 vCPUs (AMD EPYC, Intel Xeon).", "r²SCAN single point in our DFT code (153 atoms): 2,926 s on 16 vCPUs (Intel Xeon).", "r²SCAN single point in our DFT code (106 atoms): 157 s on 16 vCPUs (AMD EPYC)."]}